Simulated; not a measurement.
{"material": "amorphous As₂₂Se₇₈", "family": "infrared chalcogenide glasses", "design": {"base": "Se", "second": "As", "second_percent": 22, "third": null, "third_percent": 0, "fourth": null, "fourth_percent": 0}, "nominal_atomic_percent": {"As": 22.0, "Se": 78.0}, "method": "One cell of this glass, which learned potentials quenched from the melt and DFT then relaxed. One cell's values scatter about the glass's. The melts were cooled under a load, which was chosen to bring six trial glasses near their measured densities. So fast a quench leaves more disorder than a real glass has, and the composition may really crystallise or unmix. VASP then calculated the cells in r²SCAN+rVV10 at one k-point, without spin. A cell counts as relaxed if no force is over 0.15 eV/Å. A learned potential proposes how the ions follow a strain or a field, and directions in which it slides are pinned. That can leave one cell's modulus a fifth too high. The moduli are Voigt's averages, an upper bound. Neighbours are counted within 0.4 Å of the sum of their covalent radii but not across four-membered rings, and their means are over the atoms. The mean bond length averages each kind of bond's median. The formation energy is from the elements' crystals and molecules, whose runs had their own cutoff and k-meshes, with no correction. The electrons' responses are plain r²SCAN's. The spectrum is of independent electrons on a finer mesh, with the empty bands raised by HSE06's shift. Tauc's line is fitted where α is 100,000 to 400,000 per cm. The index is at 1550 nm, from that spectrum alone. The index leaves out the defects' absorption, below the Tauc gap or under 0.25 eV in r²SCAN. A nearly gapless cell's index can be a fifth from the others'.", "check_against_measurements": {"summary": "Against measurements on chalcogenide films and glasses, this method's mean error, and its root-mean-square error in a change, were: density 3% low and 4% (32 cases, and 1 with no value); Young's modulus 14% low and 20% (32 cases); index 7% high and 11% (18 cases); dielectric constant κ 4% high and 24% (8 cases, and 2 with no value); Tauc gap 22% low and 29% (27 cases). Over amorphous materials of all sorts, they were 1% high and 2% for 50 bond lengths, and 1% high and 13% for 53 coordination numbers. Between like materials the Tauc gap did no better than predicting no change. There were too few cases to judge dielectric constant κ. No formation energy or thermal conductivity was compared.", "properties": {"density": {"bar": "met", "least_change_taken_as_resolved": "10%"}, "Young's modulus": {"bar": "missed, with an error in a change of 20%, against a bar of 13% and 44% for predicting no change", "least_change_taken_as_resolved": "22%"}, "refractive index": {"bar": "missed, with an error in a change of 11%, against a bar of 3.5% and 22% for predicting no change", "least_change_taken_as_resolved": "13%"}, "mean bond length": {"bar": "missed, with an error in a change of 2.7% among films, against a bar of 2% and 22% for predicting no change", "least_change_taken_as_resolved": "4%"}, "mean coordination number": {"bar": "missed, with an error in a change of 13% (15% among films), against a bar of 10% and 69% for predicting no change", "least_change_taken_as_resolved": "17%"}}, "failed": {"Tauc gap, between like materials": "an error in a change of 29%, against a bar of 9% and 24% for predicting no change"}}, "atoms_in_the_cell": {"As": 22, "Se": 78}, "density_g_per_cm3": 4.29, "youngs_modulus_gpa": 13.246, "mean_coordination": 2.2, "mean_bond_length_angstrom": 2.397, "formation_energy_ev_per_atom": 0.023, "bulk_modulus_gpa": 12.512, "shear_modulus_gpa": 5.004, "failures": [], "structure_from_the_learned_potential": {"cubic_cell_side_angstrom": 14.317, "positions_angstrom": {"As": [[0.324, 8.119, 4.407], [11.854, 6.854, 11.221], [12.129, 12.687, 7.838], [2.781, 7.954, 12.712], [13.744, 2.468, 7.408], [7.612, 8.369, 13.288], [8.9, 7.805, 9.397], [7.641, 13.214, 13.833], [13.189, 1.088, 11.338], [3.635, 1.356, 0.308], [1.665, 2.495, 10.24], [11.546, 10.525, 1.002], [5.441, 10.297, 0.327], [0.081, 8.723, 0.299], [8.827, 2.207, 13.703], [13.091, 1.859, 0.597], [10.03, 13.811, 11.347], [9.522, 7.954, 2.59], [9.866, 1.241, 5.832], [12.495, 12.024, 4.593], [10.345, 3.47, 8.744], [3.881, 0.205, 9.239]], "Se": [[6.876, 10.583, 4.732], [9.032, 9.32, 7.533], [1.663, 3.903, 1.365], [3.027, 11.867, 11.988], [1.395, 6.545, 5.964], [11.857, 1.565, 4.42], [0.371, 1.154, 13.25], [7.968, 1.617, 4.326], [14.17, 10.091, 12.587], [9.075, 3.546, 1.362], [3.87, 9.94, 8.927], [0.48, 2.093, 2.313], [9.099, 6.992, 4.75], [13.977, 12.911, 6.293], [2.475, 8.874, 0.632], [8.493, 2.36, 9.81], [12.808, 4.246, 6.014], [0.922, 12.104, 13.0], [4.941, 10.233, 3.371], [7.802, 11.23, 10.239], [7.059, 10.41, 8.155], [12.709, 8.729, 5.676], [5.875, 9.728, 12.29], [2.231, 11.311, 9.767], [12.016, 13.918, 3.148], [7.842, 13.788, 3.485], [9.648, 3.577, 6.417], [0.145, 4.002, 9.122], [2.359, 12.833, 2.371], [5.453, 4.134, 1.633], [0.896, 6.434, 12.287], [6.237, 14.172, 8.758], [10.857, 2.626, 12.533], [6.312, 8.168, 1.024], [5.909, 5.064, 5.178], [6.898, 6.485, 12.033], [3.663, 4.591, 11.908], [6.782, 7.268, 5.068], [6.838, 12.773, 5.455], [9.261, 0.225, 0.743], [5.9, 5.262, 9.008], [11.678, 7.047, 2.643], [7.195, 1.782, 7.888], [9.382, 12.774, 9.234], [11.349, 8.214, 0.095], [8.917, 5.217, 12.304], [13.94, 9.36, 7.673], [9.514, 5.585, 0.213], [9.321, 11.923, 12.688], [12.428, 10.506, 8.939], [4.218, 6.412, 7.8], [12.33, 13.171, 11.562], [0.619, 0.344, 9.781], [3.672, 6.013, 13.816], [3.847, 13.299, 0.596], [4.731, 1.149, 12.461], [3.678, 8.633, 4.5], [14.171, 5.36, 1.467], [5.522, 1.806, 1.753], [12.719, 4.17, 14.272], [10.601, 12.161, 6.055], [3.069, 7.686, 9.385], [3.517, 2.49, 8.668], [7.49, 11.402, 1.076], [5.609, 3.318, 12.287], [14.095, 7.375, 10.426], [2.79, 13.52, 7.332], [1.796, 9.838, 5.286], [3.853, 13.123, 4.166], [10.927, 8.919, 11.998], [0.646, 4.535, 5.069], [11.736, 1.511, 8.432], [3.205, 0.642, 5.484], [11.113, 6.988, 8.928], [4.268, 4.854, 3.524], [13.779, 10.355, 1.96], [8.017, 5.844, 8.243], [10.193, 10.353, 2.97]]}}, "structure_relaxed_by_dft": {"cubic_cell_side_angstrom": 14.458, "positions_angstrom": {"As": [[0.596, 8.274, 4.807], [12.209, 7.869, 11.365], [12.45, 13.145, 7.894], [2.929, 7.955, 13.225], [13.838, 2.526, 7.445], [7.479, 8.757, 13.191], [9.276, 7.741, 9.456], [8.024, 13.334, 14.014], [13.283, 1.354, 11.297], [3.585, 1.265, 0.403], [1.827, 2.538, 10.242], [11.7, 10.604, 1.843], [5.964, 10.76, 0.778], [0.128, 8.934, 0.694], [8.891, 2.245, 13.353], [13.031, 1.992, 0.451], [10.074, 14.03, 11.334], [9.266, 7.977, 2.761], [9.671, 1.199, 5.79], [12.638, 12.39, 4.659], [10.22, 3.425, 8.733], [3.944, 0.032, 9.171]], "Se": [[7.123, 10.352, 4.255], [9.688, 9.022, 7.43], [1.49, 3.806, 1.628], [2.63, 11.166, 12.074], [1.414, 6.639, 6.446], [11.607, 1.608, 4.337], [0.221, 1.34, 13.277], [7.715, 1.483, 4.353], [13.686, 10.278, 13.289], [8.617, 3.963, 0.636], [4.367, 9.727, 9.484], [0.153, 1.945, 2.273], [8.95, 6.479, 4.589], [14.135, 13.462, 6.193], [2.492, 9.377, 0.707], [8.333, 2.367, 9.762], [12.9, 4.337, 6.114], [0.699, 12.071, 12.95], [4.91, 9.849, 3.629], [8.139, 11.264, 9.841], [7.705, 10.241, 7.787], [13.045, 9.011, 5.968], [5.979, 10.653, 12.82], [2.55, 11.132, 9.629], [11.868, 14.073, 3.135], [7.951, 13.913, 3.209], [9.535, 3.529, 6.408], [0.188, 3.992, 9.175], [2.483, 12.844, 2.455], [5.329, 3.941, 1.811], [0.812, 6.763, 12.863], [6.272, 14.13, 8.525], [10.858, 2.884, 12.25], [6.359, 8.39, 0.86], [5.815, 4.725, 5.36], [6.327, 7.177, 11.825], [3.346, 4.614, 12.595], [6.626, 6.886, 4.908], [7.314, 12.517, 5.106], [9.559, 0.504, 0.496], [6.247, 5.089, 9.092], [11.188, 6.829, 1.914], [7.073, 1.715, 7.815], [9.504, 13.108, 9.112], [11.415, 8.614, 0.407], [8.214, 5.684, 11.775], [14.1, 8.832, 8.104], [9.272, 5.85, 13.857], [9.538, 12.075, 12.626], [13.52, 10.721, 9.341], [4.434, 6.236, 8.071], [12.4, 13.566, 11.544], [0.692, 0.431, 9.926], [3.516, 6.008, 0.065], [3.669, 13.33, 0.488], [4.467, 1.205, 12.581], [4.02, 9.246, 5.75], [14.157, 5.292, 1.759], [5.58, 1.615, 1.702], [12.888, 4.394, 14.414], [10.861, 12.394, 6.331], [3.458, 7.513, 9.76], [3.667, 2.352, 8.638], [8.263, 11.589, 1.197], [5.359, 3.37, 12.498], [0.044, 7.473, 10.736], [2.836, 13.525, 7.258], [1.905, 10.166, 5.632], [4.189, 13.057, 4.079], [11.562, 10.1, 10.514], [0.589, 4.799, 5.259], [11.786, 1.506, 8.401], [3.551, 0.406, 5.433], [11.395, 6.594, 9.49], [4.112, 4.389, 3.766], [14.064, 10.467, 2.511], [8.157, 6.051, 8.103], [10.612, 9.795, 3.816]]}}, "run_times": ["melt and quench on a learned NEP in LAMMPS, and an anneal on PET-MAD-S 1.6, 6 runs (100 atoms): 903 to 1,246 s each on 4 vCPUs (AMD EPYC).", "r²SCAN+rVV10 relaxation in VASP, 6 runs (100 atoms): 630 to 1,964 s each on 16 vCPUs (AMD EPYC, Intel Xeon).", "r²SCAN response to a field in VASP, 4 runs (100 atoms): 1,509 to 1,774 s each on 16 vCPUs (AMD EPYC).", "r²SCAN+rVV10 force constants in VASP, 4 runs (100 atoms): 351 to 627 s each on 16 vCPUs (AMD EPYC, Intel Xeon).", "r²SCAN+rVV10 elastic constants in VASP, 6 runs (100 atoms): 636 to 1,133 s each on 16 vCPUs (AMD EPYC).", "HSE06 levels in VASP, 4 runs (100 atoms): 142 to 315 s each on 16 vCPUs (AMD EPYC, Intel Xeon).", "r²SCAN optical spectrum in VASP, 4 runs (100 atoms): 361 to 543 s each on 16 vCPUs (AMD EPYC, Intel Xeon)."]}